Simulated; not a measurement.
{"formula": "La4Te2S3", "space_group": "Cmce", "property": "optical response and colour of a metal", "method": {"name": "r²SCAN+rVV10", "program": "dft", "known_error": "In our tests on 21 metals, its reflectance near 633 nm missed the measured one by 4 percentage points in the median, but by 19 to 28 in copper, TiN and AuAl₂, and in an earlier test by 38 in VN."}, "notes": ["The spectrum is that of independent particles, without local fields or spin–orbit coupling. The free electrons' damping isn't calculated, but taken as 0.1 eV. The transitions between bands are smeared by 0.1 eV, and their lifetimes, which would smooth peaks and dips, are left out.", "A reflectance is a flat surface's at normal incidence, and the colour is that of its mirror reflection in daylight. They and ε are means over polarisations. The film is free-standing and has that mean ε, and the sunlight is AM1.5G. The sphere is far smaller than the wavelength, and a value for a range is a mean over photon energy. The dip is the lowest clear local minimum from 390 to 750 nm, and its place is only rough.", "r²SCAN+rVV10 misplaces the f levels of La, so the transitions from or to them are unreliable."], "caution": "Some of these results are doubtful; see the notes after them.", "values": {"unscreened_plasma_energy_of_free_electrons_eV": null, "polarisation_of_plasmon_and_onset": "none, as they are those of the mean ε", "lowest_plasmon_eV": null, "interband_onset_eV": null, "reflectance_percent": {"450 nm": 29, "550 nm": 24, "633 nm": 19, "650 nm": 18}, "permittivity_at_633_nm": {"ε1": 5.8, "ε2": 1.9}, "dip_in_reflectance": {"wavelength_nm": 690, "reflectance_percent": 18}, "interband_ε2": {"0.5 eV": 37, "0.75 eV": 24, "1 eV": 10, "1.25 eV": 5.2, "1.5 eV": 3.3, "2 eV": 1.9, "3 eV": 5.0, "5 eV": 8.9}, "colour_CIELAB": {"L*": 55, "a*": -4, "b*": -9, "C*": 9}, "sunlight_absorbed_by_an_opaque_piece_percent": 68, "daylight_through_a_10_nm_film_percent": 71, "width_of_hyperbolic_range_eV": 0.0, "absorption_of_a_small_sphere_in_water_um2_per_um3": {"400 to 700 nm": 6.0, "700 to 1350 nm": 12}, "mean_interband_ε2_from_800_to_2500_nm": 15}, "structure": {"cell": {"a": 7.804, "b": 16.32, "c": 7.871}, "sites": [["La", "8e", 0.25, 0.0348, 0.25], ["La", "8f", 0, 0.1993, 0.9569], ["Te", "8f", 0, 0.1069, 0.5776], ["S", "4a", 0, 0, 0], ["S", "8e", 0.25, 0.2115, 0.25]], "relaxed_in": "r²SCAN+rVV10", "starting_structure": "a calculated one from the Alexandria database"}, "ground_state": {"method": "r²SCAN+rVV10", "program": "dft", "energy_above_hull_meV_per_atom": 86, "magnetic_order": "none"}, "notes_on_the_results": {"notes": ["In this method it is a semimetal, whose few free carriers depend on how the Fermi level is smeared. Their plasma energy comes out about 1.0 eV (1.1 along a, 0.7 along b and 1.1 along c), which is too rough to count as a value, and the plasmon gets none either.", "Up to 8 eV, the mean ε₂ of the transitions between bands has a local peak of 10 at 4.0 eV. It is already over 1 at 0.3 eV, the lowest energy that is looked at, so no onset is given.", "At 633 nm, by axis, ε is 2.9 + 2.2i along a, 8.2 + 1.7i along b and 6.3 + 1.8i along c. Depending on the polarisation, it reflects 12% along a, 24% along b and 20% along c, a contrast of 12 points.", "Between 0.5 and 5 eV, a small sphere of it in water absorbs with its most prominent peak at 1.43 eV, where its cross-section for each volume is 18 μm² per μm³ and ε is −2.6 + 3.9i for the polarisation that absorbs most. By 5 eV that cross-section has risen further, to 38. The sphere's plasmon needs ε₁ near −3.5 and a small ε₂.", "From 0.60 eV to 1.58 eV, ε₁ is negative for one polarisation and positive for another, and that is the widest of several such stretches. But to count as hyperbolic it has to be larger in size than ε₂ in both, and no such range is 0.05 eV wide. Within that stretch it comes nearest at 1.27 eV, where ε is −5.5 + 5.8i along a, 4.3 + 4.6i along b and 1.3 + 4.9i along c."]}, "run_times": {"this_property": ["r²SCAN+rVV10 single point with independent-particle optics (18 atoms, 144 k-points, 36-point k-mesh for the optics, 327 bands, k·p interpolation between the k-points): 2.0 min on 16 vCPUs (Intel Xeon)."]}}